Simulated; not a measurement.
{"formula": "LaRhIrAs2", "space_group": "P4/nmm", "property": "magnetic ground state among collinear orders", "method": {"name": "r²SCAN", "program": "dft", "known_error": "On metals with no moment on V to Ni or in an f shell in our tests, it told rightly whether a magnet has a net moment or is an antiferromagnet in 4 of 7, gave moments to 7 of 18 that have no magnetic order, and made weak magnets' moments several times too large. Its competing phases and elements may have used any of our builds. Put on one zero, their energies agreed within 0.13 meV per atom in nine of ten, but about one magnetic run in fifty ended in another state."}, "notes": ["The moments are spins alone, and a site's is that within a sphere whose radius is about 0.4 of its atom's shortest bond.", "The values with spin–orbit coupling rest on a further run, with no atom moved and the spins started along c. All the others leave it out.", "The magnetic orders were compared without spin–orbit coupling, which is strong on Rh, and can change which is lowest."], "caution": "Some of these results are doubtful; see the notes after them.", "structure": {"origin_choice": 2, "cell": {"a": 4.379, "c": 9.793}, "sites": [["La", "2c", 0.25, 0.25, 0.2555], ["Rh", "2a", 0.75, 0.25, 0], ["Ir", "2c", 0.25, 0.25, 0.6141], ["As", "2b", 0.75, 0.25, 0.5], ["As", "2c", 0.25, 0.25, 0.8673]], "relaxed_in": "r²SCAN", "starting_structure": "a calculated one from the Open Quantum Materials Database"}, "values": {"magnetic_order": "antiferromagnetic", "kind_of_order_is_decided_in_this_method": false, "net_moment_μB_per_formula_unit": 0.0, "site_moments_μB": {"Rh": [0.38, -0.38]}, "with_spin_orbit": {"sizes_of_spin_moments_μB": {"Rh": 0.38}}, "without_it_on_the_same_k_points": {"sizes_of_spin_moments_μB": {"Rh": 0.38}}, "list_of_orders": [{"order": "the ground state's order (spins opposed in none of the Rh–Rh pairs at 3.09 Å and all at 9.81 Å)", "energy_meV_per_magnetic_atom": -1.4}, {"order": "parallel spins", "energy_meV_per_magnetic_atom": 0}, {"order": "spins opposed in half of the Rh–Rh pairs at 3.09 Å and none at 9.81 Å (0.2 μB on Rh)", "energy_meV_per_magnetic_atom": 10.3}, {"order": "spins opposed in half of the Rh–Rh pairs at 3.09 Å and all at 9.81 Å (0.2 μB on Rh)", "energy_meV_per_magnetic_atom": 10.5}]}, "ground_state": {"method": "r²SCAN", "program": "dft", "energy_above_hull_meV_per_atom": 0}, "notes_on_the_results": {"notes": ["By their coarse meshes of k-points, the list's energies can be several meV off.", "The magnetic order is undecided, since the lowest states are too close to rank with confidence. One of them has a net moment of 0.4 μB per formula unit, and the values are for another. Spins are parallel out to 9.29 Å, and opposed in 1/5 of the Rh–Rh pairs at 9.79 Å and in all at 10.27 Å. The spins form alternating (001) layers, 9.8 Å apart. DFT often gives a metal weak moments that the real one lacks, so this one's may not be real.", "This is the lowest state found from ten collinear starts. The list's distances and energies, per Rh, are from rougher runs with fewer k-points, on the structure relaxed from parallel spins. With the two compared states relaxed and with the full k-points, this state lies 0.7 meV per Rh below parallel spins. The list leaves out further states, from +11.9 up."]}}